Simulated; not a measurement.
{"formula": "YPd2Ge", "space_group": "Pnma", "property": "surface energy and work function", "of": {"face": "(0 1 0)", "terminations": ["half a plane of Pd, with Pd at 0.73 Å beneath it as cut", "half a plane of Pd, with YGe at 1.40 Å beneath it as cut"]}, "method": {"name": "r²SCAN on a slab", "program": "dft", "known_error": "In our r²SCAN tests, work functions were 0.2 eV too low on average and up to 0.7 (37 faces of 16 crystals), and five elements' mean surface energies within 21% of measurement; compounds' are untested."}, "notes": ["The surface stress is rough: in our test on one face of a metal, it went from 0.8 to 1.9 N/m with the mesh and the thickness.", "The cut leaves half of one plane on each side, and a face that ends in a whole plane can have very different values.", "The slab's two sides differ, so its energy and stress are their means, and any pair of numbers is in the order of the terminations.", "The slab is bare and stoichiometric. A learned potential (PET-OMat) chose its cut and starting positions, from which r²SCAN relaxed it, with its middle held. A reconstruction may have been missed, and no other thickness was tried."], "structure": {"cell": {"a": 7.395, "b": 7.067, "c": 5.577}, "sites": [["Y", "4c", 0.0295, 0.25, 0.1457], ["Pd", "8d", 0.1808, 0.0519, 0.5881], ["Ge", "4c", 0.3791, 0.25, 0.8551]], "relaxed_in": "r²SCAN", "starting_structure": "a calculated one from the Materials Project", "slab": {"atoms": 64, "thickness_A": 14.1, "surface_cell": {"a": 7.39, "b": 11.15, "gamma": 90.0}}}, "values": {"mean_surface_energy_J_per_m2": 1.54, "work_function_eV": [4.16, 3.83], "mean_tensile_surface_stress_averaged_over_directions_N_per_m": 0.8, "outer_atoms_move_out_from_slab_middle_A": [{"Pd": -0.24}, {"Pd": -0.19}]}, "ground_state": {"method": "r²SCAN", "program": "dft", "energy_above_hull_meV_per_atom": 0, "magnetic_order": "none"}, "notes_on_the_results": {"notes": ["The cut breaks 19.4 Y–Pd (3.03 to 3.21 Å), 12.1 Pd–Ge (2.52 to 2.65 Å) and 9.7 Pd–Pd (2.80 to 3.06 Å) bonds per nm², for the two new faces together.", "Another cut of this face gives 1.53 J/m², as the mean of its two sides."]}, "run_times": {"this_property": ["The learned potential PET-OMat, first guess at the structure, which DFT may not use (16 atoms): 10 s on 4 vCPUs (Intel Xeon).", "The learned potential PET-OMat, screening and relaxations of candidate slabs, 3 runs (at most 112 atoms): from 62 s (1 face) to 4.0 min (12 faces) on 16 vCPUs (AMD EPYC), summing to 6.4 min.", "r²SCAN relaxation in a fixed cell, 4 runs (cell with vacuum): from 47 s (32 atoms, 42 k-points, 5 steps) to 3.2 min (64 atoms, 20 k-points, 6 steps) on 16 vCPUs (AMD EPYC), summing to 6.2 min.", "r²SCAN single point, 8 runs: from 29 s (16 atoms, 720 k-points) to 2.7 min (64 atoms, 40 k-points, cell with vacuum) on 16 vCPUs (AMD EPYC), summing to 8.7 min.", "Together these used 5.7 vCPU-hours.", "These runs were for 4 cuts of its faces together."]}}